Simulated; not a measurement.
{"material": "A free film of tetragonal (P4₂/nmc) HfO2 with (112) faces, 8 layers of cations thick, at its crystal's own lattice, with 2 × (O replaced by 2 F) on each face of the cell", "series": ["A free film of tetragonal (P4₂/nmc) HfO2 with (112) faces, 8 layers of cations thick, at its crystal's own lattice, with both faces ended alike. What changes is the ending.", "A free film of HfO2 with faces that come from the fluorite cube's {110}, 8 layers of cations thick, at its crystal's own lattice, with 2 × (O replaced by 2 F) on each face of the cell. What changes is the phase and its face.", "A free film of tetragonal (P4₂/nmc) HfO2 with (112) faces, 8 layers of cations thick, at its crystal's own lattice, with n × (O replaced by 2 F) on each face of the cell. What changes is the number n.", "A free film of a compound in the phase tetragonal (P4₂/nmc) with (112) faces, 8 layers of cations thick, at its crystal's own lattice, with 2 × (O replaced by 2 F) on each face of the cell. What changes is the compound."], "method": "Plane-wave PAW DFT in VASP 6.6.1, with static nuclei and a 600 eV cutoff, on a neutral periodic film of Hf16O28F8 with 14 Å of vacuum and a dipole correction. It was cut from the crystal's r²SCAN+rVV10 structure (indexed on a cell of 3.565, 3.565 and 5.157 Å at 90.0°, 90.0° and 90.0°), with a face of 5.042 × 7.212 Å at 90.0°. Energies are on a 2×1 k-mesh that is shifted off Γ. Levels are on a 2×2 one with Γ, which can miss a band's edge, and so are HSE06's energies, as differences from r²SCAN+rVV10's. One-shot HSE06 is HSE06's energy and levels on r²SCAN+rVV10's orbitals, without self-consistency. There is no vibrational energy, substrate or electrode. The learned potential PET-MAD, with an electrostatic term of ours, relaxed 692 arrangements of a face on 2 cuts of the crystal, with the inside held, and then 38 whole films. With its steps, r²SCAN+rVV10 relaxed 2 structures, and this is the lowest that keeps the phase. The others ended -0.54 eV from it. No larger cell was searched, and no other phase unless the film fell into it. Every atom was free, with no symmetry. The other functionals' values are single points on that structure and on its crystal's. By our own marks, a film keeps its phase if at most a twentieth of its middle layers' bonds break, as few are new, and as vectors they lie within 0.3 Å of the crystal's on average, and keep 40% of the differences between their lengths. A bond that moves by over 1.2 Å counts as broken.", "known_errors": ["We have no measured energy for this sort of ending.", "The crystals' ionisation energies in HSE06, one-shot or self-consistent, against 9 from photoemission on oxides and GaN: 7% off on average (our mark is 10%), and 3 are too large in size; the changes between them are 71% off (mark 50%), and 24 of 27 go the right way. This missed our marks.", "A search with twice the effort, from another seed, found a lower form, by over 0.02 J/m², in 3 of 34 films with an ending or moved ions that keep their phase. The largest gain was 0.09 J/m², or 8% of their mean surface energy.", "The records give the forms so found, but a film with no such start may have missed as much.", "In PBEsol, Quantum ESPRESSO's energies for each area differ from VASP's by 1.1% on average, in 82 of our bare films.", "On average over the 348 of our bare HfO2 films that had both, one-shot HSE06 differs from self-consistent HSE06 by 0.3% in the energy for each area, +0.05 eV (+0.6%) in the ionisation energy and +0.13 eV (+2.5%) in the gap.", "Another code, our DFT code, with its own PAW files, puts the polar, antipolar and tetragonal crystals' r²SCAN+rVV10 energies over the monoclinic's within 2.1 meV per cation of VASP's, and within 3.5%."], "doubts": ["Some of these results are doubtful; see the notes after them."], "thickness_at_the_crystal's_density_nm": 1.44, "r²SCAN+rVV10_phase": "Of the 96 bonds that its middle has as cut, it has broken 1, and it has made 0 new. As vectors they lie 0.13 Å from the crystal's, and have 118% of the differences between their lengths. The coordination there is 6.2. So it keeps its phase. It is only metastable, as another film that was found lies 0.54 eV a cell (34 meV per cation) lower in r²SCAN+rVV10, at the same lattice. Of the 96 bonds that that one's middle has as cut, it has broken 12, and it has made 0 new. As vectors they lie 0.49 Å from the crystal's, and have 131% of the differences between their lengths. The coordination there is 6.7. So it has left its phase, as it was cut. Of the compound's crystals that we calculated, each turned and strained to fit, the nearest to its middle is polar orthorhombic (Pca2₁), with the atoms a root-mean-square 0.08 Å off, and the next is rhombohedral (R3), at 0.28 Å.", "energies": {"about": "The film's energy over that of its crystal and the gases, for the area of its two faces, so it's their mean. The cell takes up 8 HF and gives off 4 H2O, as free molecules at 0 K.", "surface_energy_J_per_m2": {"r²SCAN+rVV10": -0.474, "r²SCAN": -0.697, "PBEsol": -0.554, "LDA": -0.492, "one-shot HSE06": -0.687}, "the_compound's_usual_phase": "monoclinic (P2₁/c)", "the_film's_energy_over_that_phase's_crystal_and_the_gases_meV_per_cation": {"r²SCAN+rVV10": -6.8, "r²SCAN": -50.1, "PBEsol": -22.5, "LDA": -24.9, "one-shot HSE06": -39.5}, "its_own_crystal's_part_of_that_meV_per_cation": {"r²SCAN+rVV10": 127.8, "r²SCAN": 147.5, "PBEsol": 134.8, "LDA": 114.6, "one-shot HSE06": 155.5}, "coverage": "5.50 × (O replaced by 2 F) per nm²", "energy_of_the_change_from_the_bare_film_eV": {"for": "each (O replaced by 2 F)", "r²SCAN+rVV10": -2.907, "r²SCAN": -2.872, "PBEsol": -2.563, "LDA": -2.728, "one-shot HSE06": -2.701, "methods_agree_on_the_sign": "yes"}}, "r²SCAN+rVV10_stress": {"about": "The film's stress beyond its crystal's, as the mean of its two faces. It's positive where a face would shrink, and x is along the cell's first axis.", "surface_stress_N_per_m": {"xx": -1.26, "yy": -0.55, "xy": 0.26}}, "levels_eV": {"the_top's_vacuum_over_the_bottom's": {"r²SCAN+rVV10": 0.03, "r²SCAN": 0.03, "PBEsol": 0.03, "LDA": 0.03}, "about_the_edges": "Against the vacuum beside each face. The film's own edges are its last filled and first empty levels, wherever in the film they lie. The crystal's edges are those of the bulk, placed by the mean potential at the middle layers' cations, so they leave out surface states and confinement.", "the_film's_own_edges": {"r²SCAN+rVV10": {"top": {"ionisation_energy": 9.63, "electron_affinity": 4.17}, "bottom": {"ionisation_energy": 9.6, "electron_affinity": 4.14}, "gap": 5.45}, "one-shot HSE06": {"top": {"ionisation_energy": 10.36, "electron_affinity": 3.66}, "bottom": {"ionisation_energy": 10.33, "electron_affinity": 3.63}, "gap": 6.7}}, "the_crystal's_edges": {"r²SCAN+rVV10": {"top": {"ionisation_energy": 9.56, "electron_affinity": 4.39}, "bottom": {"ionisation_energy": 9.53, "electron_affinity": 4.36}, "gap": 5.17}, "one-shot HSE06": {"top": {"ionisation_energy": 10.27, "electron_affinity": 3.93}, "bottom": {"ionisation_energy": 10.24, "electron_affinity": 3.9}, "gap": 6.35}}, "change_in_the_crystal's_ionisation_energy_from_the_bare_film_as_the_faces'_mean": {"r²SCAN+rVV10": 3.29, "one-shot HSE06": 3.29, "methods_agree_on_the_sign": "yes"}}, "r²SCAN+rVV10_structure": {"about": "Coordinations are Hoppe's effective ones, with their weighted bond lengths. An anion's charge is Bader's, with its hydrogens'. A face's anions are those down to 1.2 Å under its outer layer of cations.", "space_group_within_0.05_A": "P1", "its_cut_leaves_two_like_faces": true, "the_crystal": {"coordination": 6.8, "bond_A": 2.143, "bader_charge_e": 2.67, "anions": ["8 O on 4 cations at 2.21 Å, -1.34 e"]}, "layers_of_cations_from_the_top": {"coordination": [5.3, 6.6, 6.1, 6.3, 6.3, 6.1, 6.6, 5.3], "bond_A": [2.015, 2.131, 2.117, 2.125, 2.127, 2.118, 2.13, 2.015], "bader_charge_e": [2.7, 2.68, 2.66, 2.66, 2.67, 2.66, 2.68, 2.7]}, "spacings_between_them_A": [1.71, 1.894, 1.794, 1.841, 1.793, 1.907, 1.709], "their_changes_from_the_crystal's_percent": [-5.1, 5.1, -0.5, 2.1, -0.5, 5.8, -5.2], "each_face's_anions_and_any_foreign_ones_inside": {"top": ["2 F on 1 cation at 1.89 Å, -0.67 e", "2 F on 2 cations at 2.14 Å, -0.75 e", "2 O on 3 cations at 2.05 Å, -1.29 e"], "bottom": ["2 F on 1 cation at 1.89 Å, -0.67 e", "2 F on 2 cations at 2.14 Å, -0.75 e", "2 O on 3 cations at 2.05 Å, -1.29 e"]}, "cell_A": [[5.042, 0.0, 0.0], [0.0, 7.212, 0.0], [0.0, 0.0, 30.1]], "fractional_positions": {"F": "0.1141 0.3695 0.7679; 0.8732 0.8631 0.7678; 0.6546 0.1593 0.7196; 0.3343 0.6593 0.7183; 0.1781 0.2283 0.2824; 0.8570 0.7148 0.2806; 0.6379 0.0166 0.2331; 0.3946 0.5138 0.2321", "Hf": "0.9856 0.3146 0.7105; 0.0014 0.8125 0.7101; 0.4680 0.0868 0.6546; 0.5193 0.5864 0.6523; 0.9925 0.3298 0.5908; 0.0059 0.8298 0.5903; 0.5014 0.0715 0.5321; 0.4893 0.5700 0.5298; 0.9972 0.3127 0.4704; 0.9839 0.8088 0.4692; 0.4851 0.0542 0.4124; 0.5029 0.5538 0.4081; 0.9866 0.2936 0.3486; 0.0394 0.7948 0.3452; 0.5070 0.0698 0.2905; 0.5215 0.5652 0.2898", "O": "0.1752 0.0639 0.7014; 0.8114 0.5638 0.7001; 0.2607 0.3691 0.6621; 0.7314 0.8713 0.6610; 0.7473 0.2977 0.6446; 0.2461 0.8029 0.6445; 0.7660 0.6044 0.5987; 0.2535 0.1084 0.5977; 0.2642 0.5436 0.5857; 0.7603 0.0511 0.5832; 0.2549 0.8448 0.5373; 0.7475 0.3499 0.5371; 0.7495 0.7907 0.5243; 0.2462 0.2921 0.5242; 0.2333 0.5870 0.4773; 0.7290 0.0949 0.4761; 0.2247 0.0376 0.4636; 0.7357 0.5316 0.4634; 0.7280 0.8314 0.4176; 0.2344 0.3370 0.4155; 0.2383 0.7737 0.4035; 0.7341 0.2752 0.4015; 0.7612 0.5839 0.3562; 0.2649 0.0793 0.3558; 0.2518 0.5117 0.3396; 0.7845 0.0108 0.3378; 0.6982 0.3183 0.3003; 0.3352 0.8169 0.2991"}}, "notes_on_the_results": {"doubts": ["Any faces with which it leaves its phase are passed over, so its faces needn't be those that it has at other thicknesses.", "The bare film that its change counts from is only metastable, 0.30 J/m² over one that has left the phase, in r²SCAN+rVV10.", "No barrier towards the lower film was calculated, so this one may only rest on a shoulder on the way there."]}, "run_times": ["a crystal's r²SCAN+rVV10 relaxation in VASP, with steps from PET-MAD, 6 runs (12 atoms): 264 to 519 s each on 8 vCPUs (AMD EPYC).", "a search of the faces with the learned potential PET-MAD, 6 runs (48 to 52 atoms): 169 to 522 s each on 16 vCPUs (AMD EPYC, Intel Xeon).", "a film's r²SCAN+rVV10 relaxation in VASP, with steps from PET-MAD, 13 runs (48 to 52 atoms): 359 to 2,192 s each on 16 vCPUs (AMD EPYC, Intel Xeon).", "relaxations with the learned potential PET-MAD, 5 runs (48 to 52 atoms): 41 to 169 s each on 8 vCPUs (AMD EPYC, Intel Xeon).", "a film's single points in VASP, in r²SCAN+rVV10, r²SCAN, PBEsol and the LDA, with Bader's charges by critic2, 2 runs (48 to 52 atoms): 530 to 591 s each on 16 vCPUs (AMD EPYC).", "a film's one-shot HSE06 single point in VASP, after one in r²SCAN+rVV10, 2 runs (48 to 52 atoms): 748 to 1,089 s each on 16 vCPUs (AMD EPYC).", "a crystal's single points in VASP, in r²SCAN+rVV10, r²SCAN, PBEsol and the LDA, with Bader's charges by critic2, 2 runs (12 atoms): 172 to 288 s each on 8 vCPUs (AMD EPYC, Intel Xeon).", "a crystal's one-shot HSE06 single point in VASP, after one in r²SCAN+rVV10, 3 runs (12 atoms): 135 to 157 s each on 8 vCPUs (AMD EPYC).", "a crystal's r²SCAN+rVV10 relaxation in VASP, with steps from PET-MAD, 3 runs (12 to 24 atoms): 415 to 482 s each on 16 vCPUs (AMD EPYC).", "a crystal's single points in VASP, in r²SCAN+rVV10, r²SCAN, PBEsol and the LDA, with Bader's charges by critic2 (12 atoms): 176 s on 16 vCPUs (AMD EPYC).", "a film's HSE06 single point in VASP, after one in r²SCAN+rVV10 (48 atoms): 4,043 s on 32 vCPUs (AMD EPYC).", "a crystal's HSE06 single point in VASP, after one in r²SCAN+rVV10 (12 atoms): 984 s on 32 vCPUs (AMD EPYC).", "a molecule's r²SCAN+rVV10 relaxation in VASP, and its single points in the other functionals, 2 runs (2 to 3 atoms): 457 to 496 s each on 16 vCPUs (AMD EPYC)."]}